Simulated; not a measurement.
{"formula": "NdSF", "space_group": "P4/nmm", "property": "surface energy and band edges", "of": {"face": "(1 0 0)", "termination": "NdSF, with NdSF at 1.97 Å beneath it as cut"}, "method": {"name": "r²SCAN on a slab, with HSE06 for the band edges that are marked so", "program": "our DFT code", "known_error": "In our tests on ten faces, ionisation energies were on average 0.4 eV off in HSE06 and 0.8 in r²SCAN, and up to 1.1 and 1.7 too low (MgO), and seven faces' affinities 0.3 and 0.4 eV off on average, and up to 0.9 and 1.2; the surface energy is untested."}, "notes": ["The cut breaks 14.6 Nd–S (2.92 Å) and 7.3 Nd–F (2.53 Å) bonds per nm², for the two new faces together.", "The band edges leave out the 4f levels of Nd, which may really lie in the gap and set the ionisation energy or the affinity.", "The slab is bare and stoichiometric. A learned potential (PET-OMat) chose its cut and starting positions, from which r²SCAN relaxed it, with its middle held. A reconstruction may have been missed.", "The remaining notes are on the crystal's structure and ground state.", "Nd is calculated as trivalent, with its 4f electrons held in the core, so their moment and levels are left out. Its PAW file is pslibrary's, regenerated with an added f projector that was set by agreement with VASP.", "The gap in r²SCAN is typically 20 to 30% too narrow, by our tests."], "caution": "Some of these results are doubtful; see the notes after them.", "structure": {"origin_choice": 2, "cell": {"a": 3.946, "c": 6.935}, "sites": [["Nd", "2c", 0.25, 0.25, 0.2281], ["S", "2c", 0.25, 0.25, 0.6487], ["F", "2a", 0.75, 0.25, 0]], "relaxed_in": "r²SCAN", "starting_structure": "a measured one from the Crystallography Open Database", "slab": {"atoms": 36, "thickness_A": 23.7, "surface_cell": {"a": 3.95, "b": 6.93, "gamma": 90.0}}}, "values": {"surface_energy_J_per_m2": 0.96, "ionisation_energy_eV": 5.73, "electron_affinity_eV": 4.07, "ionisation_energy_hse06_eV": 6.1, "electron_affinity_hse06_eV": 3.94, "gap_at_face_eV": 1.66, "tensile_surface_stress_averaged_over_directions_N_per_m": 0.5, "outer_atoms_move_out_from_slab_middle_A": {"Nd": -0.06, "S": 0.03, "F": 0.96}}, "ground_state": {"method": "r²SCAN", "program": "our DFT code", "energy_above_hull_meV_per_atom": 0, "magnetic_order_without_4f_moments": "none"}, "notes_on_the_results": {"notes": ["Relaxing moves F atoms by up to 1.7 Å, so the values are of a face that has rearranged, and may no longer end as it was cut.", "Another cut of this face gives 1.04 J/m²."]}, "run_times": {"this_property": ["The learned potential PET-OMat, first guess at the structure, which DFT may not use (6 atoms): 11 s on 4 vCPUs (Intel Xeon).", "The learned potential PET-OMat, screening and relaxations of candidate slabs, 3 runs (at most 128 atoms): from 30 s (1 face) to 3.4 min (12 faces) on 16 vCPUs, summing to 4.8 min.", "Our DFT code, r²SCAN relaxation in a fixed cell, 2 runs (25 k-points, cell with vacuum): 12 s (12 atoms, 4 steps) and 14 s (18 atoms, 2 steps) on 4 vCPUs (AMD EPYC).", "Our DFT code, r²SCAN relaxation in a fixed cell, 6 runs (cell with vacuum): from 13 s (24 atoms, 15 k-points, 7 steps) to 83 s (72 atoms, 10 k-points, 7 steps) on 16 vCPUs (AMD EPYC), summing to 3.5 min.", "Our DFT code, r²SCAN single point, 11 runs: from 6 s (6 atoms, 144 k-points) to 35 s (48 atoms, 4 k-points, cell with vacuum) on 4 vCPUs (AMD EPYC), summing to 2.9 min.", "Our DFT code, r²SCAN single point, 5 runs (cell with vacuum): from 13 s (36 atoms, 18 k-points) to 46 s (72 atoms, 12 k-points) on 16 vCPUs (AMD EPYC), summing to 2.1 min.", "Our DFT code, r²SCAN single point with band energies, 4 runs (cell with vacuum): from 12 s (18 atoms, 36 k-points, bands at 23 k-points) to 98 s (72 atoms, 12 k-points, bands at 21 k-points) on 16 vCPUs (AMD EPYC), summing to 3.0 min.", "Our DFT code, r²SCAN single point with band energies, 2 runs (6 atoms, bands at 1 k-point): 5 s (108 k-points) and 5 s (64 k-points) on 4 vCPUs (AMD EPYC).", "Our DFT code, HSE06 single point with band energies (6 atoms, 108 k-points, bands at 2 k-points): 23 s on 16 vCPUs (AMD EPYC).", "Our DFT code, HSE06 single point, 4 runs (cell with vacuum): from 32 s (12 atoms, 16 k-points) to 12 min (48 atoms, 4 k-points) on 16 vCPUs (AMD EPYC), summing to 22 min.", "Together these used 9.7 vCPU-hours.", "These runs were for 4 cuts of its faces together."]}}